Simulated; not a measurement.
{"series": "The resistance of the Σ67 (972)[-111] symmetric tilt boundary in cubic conductors", "what_changes": "the conductor, and with it any crystal structure and the boundary's lowest form, such as which element lies on its plane", "about": "These values are gathered from the members' own records, and the series may have further members that aren't given here. A pair of members is compared in the methods that have both. The methods disagree on it if two put it in opposite orders, each by more than any stated margin, and it's otherwise too close to tell if one is within that margin. Signs are counted likewise. A percentage is null where the mean size is within the margin. Agreement between methods doesn't show that they're right.", "quantities": [{"quantity": "the specific resistance at 300 K, in fΩ m²", "methods_and_checks": [{"for": ["Cu (fcc)", "Al (fcc)", "Mo (bcc)", "Rh (fcc)"], "about": "Landauer transmission from plane-wave DFT, in r²SCAN, PBEsol and LAK (the meta-GGA of Lebeda, Aschebrock and Kümmel), across one flat, ordered boundary that r²SCAN relaxed from potentials' proposals. The resistance leaves out the perfect crystals' ballistic one. This method missed its lab check. As a share of what measured polycrystals show for each boundary crossed, which is itself uncertain by up to twofold, the median resistance of clean coincidence boundaries was about 90% in Al, 20% in Cu and 20% in Ni. Against less certain measurements it was about 50% in Au and 80% in Mo. Aluminium's coherent twin resisted 9 times as much as in its one measurement, in each of two programs. Earlier studies by this method missed too, as real boundaries in bulk metals resisted more than the calculated ones."}, {"for": ["Ir (fcc)", "W (bcc)"], "about": "Landauer transmission from plane-wave DFT, in r²SCAN, PBEsol, LAK (the meta-GGA of Lebeda, Aschebrock and Kümmel) and PBEsol+SOC (with spin–orbit coupling), across one flat, ordered boundary that r²SCAN relaxed from potentials' proposals. The resistance leaves out the perfect crystals' ballistic one. This method missed its lab check. As a share of what measured polycrystals show for each boundary crossed, which is itself uncertain by up to twofold, the median resistance of clean coincidence boundaries was about 90% in Al, 20% in Cu and 20% in Ni. Against less certain measurements it was about 50% in Au and 80% in Mo. Aluminium's coherent twin resisted 9 times as much as in its one measurement, in each of two programs. Earlier studies by this method missed too, as real boundaries in bulk metals resisted more than the calculated ones."}], "members": [{"member": "Cu (fcc)", "r²SCAN": 0.13, "PBEsol": 0.129, "LAK": 0.134}, {"member": "Al (fcc)", "r²SCAN": 0.375, "PBEsol": 0.329, "LAK": 0.388}, {"member": "Ir (fcc)", "note": "In the transmission's longer slab r²SCAN leaves a force of 0.13 eV/Å on a relaxed atom.", "r²SCAN": 0.485, "PBEsol": 0.475, "LAK": 0.509, "PBEsol+SOC": 0.517}, {"member": "Mo (bcc)", "note": "In the transmission's longer slab r²SCAN leaves a force of 0.12 eV/Å on a relaxed atom.", "r²SCAN": 0.768, "PBEsol": 0.731, "LAK": 0.811}, {"member": "Rh (fcc)", "note": "In the transmission's longer slab r²SCAN leaves a force of 0.10 eV/Å on a relaxed atom.", "r²SCAN": 0.357, "PBEsol": 0.366, "LAK": 0.346}, {"member": "W (bcc)", "note": "In the transmission's longer slab r²SCAN leaves a force of 0.11 eV/Å on a relaxed atom.", "r²SCAN": 1.32, "PBEsol": 1.19, "LAK": 1.59, "PBEsol+SOC": 1.42}], "agreement": {"margin": 0.02, "all methods": {"on_each_member's_sign": {"agree": 6, "disagree": 0}, "on_each_pair's_order": {"agree": 14, "disagree": 1}}, "PBEsol against r²SCAN": {"on_each_member's_sign": {"agree": 6, "disagree": 0}, "on_each_pair's_order": {"agree": 14, "disagree": 0, "too_close_to_tell": 1}, "mean_difference": -0.0358, "mean_absolute_difference_as_percent_of_the_mean_size": 6.8, "mean_absolute_difference_in_changes_between_members_as_percent_of_their_mean_size": 11.8}, "LAK against r²SCAN": {"on_each_member's_sign": {"agree": 6, "disagree": 0}, "on_each_pair's_order": {"agree": 14, "disagree": 0, "too_close_to_tell": 1}, "mean_difference": 0.0572, "mean_absolute_difference_as_percent_of_the_mean_size": 10.6, "mean_absolute_difference_in_changes_between_members_as_percent_of_their_mean_size": 21.0}, "PBEsol+SOC against r²SCAN": {"on_each_member's_sign": {"agree": 2, "disagree": 0}, "on_each_pair's_order": {"agree": 1, "disagree": 0}, "mean_difference": 0.066, "mean_absolute_difference_as_percent_of_the_mean_size": 7.3, "mean_absolute_difference_in_changes_between_members_as_percent_of_their_mean_size": 8.1}}}]}